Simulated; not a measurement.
{"formula": "La2FeC2", "space_group": "Pnma", "property": "altermagnetism and spin splitting", "method": {"name": "r²SCAN", "program": "The DFT code and BoltzTraP2 26.3.1", "known_error": "Its classing of a given order agreed with a second analysis for all 137 antiferromagnets in our tests, and r²SCAN overstated the largest splitting by 40% in the one metal that we set against photoemission (Yang et al., arXiv:2405.12575)."}, "notes": ["The remaining notes are on the crystal's structure and ground state.", "r²SCAN puts the magnetic metals Cr, Fe and Co too low in energy beside many of their compounds, so one that has been made can seem unstable, most of all where that element is among its competing phases.", "r²SCAN can give a metal moments that are too large, or that the real one lacks, and can choose the wrong order."], "caution": "The crystal's structure or ground state is in some doubt; see the notes after the results.", "values": {"is_altermagnet": true, "largest_spin_moment_within_a_sphere_μB": 0.96, "wave_type": "d", "mean_splitting_in_the_top_1_eV_of_filled_states_eV": 0.019, "mean_splitting_in_the_bottom_1_eV_of_empty_states_eV": 0.029, "largest_splitting_in_those_filled_states_eV": 0.099, "largest_spin_polarisation_of_a_current_percent": null, "is_clearly_below_other_sorts_of_order": false, "best_other_order_less_best_altermagnet_meV_per_magnetic_atom": 1.0}, "structure": {"cell": {"a": 6.057, "b": 5.298, "c": 11.163}, "sites": [["La", "4c", 0.0519, 0.25, 0.2099], ["La", "4c", 0.2288, 0.25, 0.5453], ["Fe", "4c", 0.2379, 0.25, 0.8371], ["C", "4c", 0.2278, 0.25, -0.002], ["C", "4c", 0.4911, 0.25, 0.7526]], "relaxed_in": "r²SCAN", "starting_structure": "a guess, made by putting other elements into a known structure and scaling its cell"}, "ground_state": {"method": "r²SCAN", "program": "dft", "energy_above_hull_meV_per_atom": 123, "magnetic_order": "antiferromagnetic"}, "notes_on_the_results": {"notes": ["In the calculated order, spins are opposed in all of the Fe–Fe pairs at 3.60 Å. The real crystal's pattern can be another.", "It is an altermagnet, of d-wave type. No translation or inversion takes one spin's atoms to the other's, but a twofold screw rotation does. So the two spins' bands are split, with a sign that changes across two surfaces through Γ. Of the orders that were searched, the best that isn't an altermagnet lies within 4 meV per Fe of it, which is too close to rank. That compares the best order of each sort on the structure and k-points of the search's rougher runs, and so leaves out what each gains by relaxing. An order that alternates from cell to cell is no altermagnet. For each of the 7 distinct ways to double the cell, the one that is most like this order was also run, with no atom moved from this order's own relaxed structure. The lowest of those, which alternates across the (001) planes, lies within 4 meV per Fe of it, which is too close to rank. Of the others, 1 couldn't be compared, since it turned into an altermagnet as the electrons converged. The energy that is given for the best other order counts the lowest of the doubled cells too.", "The splittings leave out spin–orbit coupling, and are between each band and the same band of the other spin at its k-point. A mean splitting is over a mesh of 251 k-points that is skewed to keep off the planes where symmetry allows no splitting. The largest splitting found in the top 1 eV of the filled states is 0.099 eV, between −0.03 and +0.06 eV from the Fermi level, at a point near k = (0.25, 0.3, 0.31). Bands are paired in order of energy, which understates a splitting where they cross. By BoltzTraP2, at 300 K and with one relaxation time for both spins, a current is polarised by 1% at most, which is less than the k-mesh resolves. Here k is in the reciprocal axes of the conventional cell.", "The remaining notes are on the crystal's structure and ground state.", "The crystal's relaxation moved far from the starting structure."]}, "run_times": {"this_property": ["r²SCAN single point with band energies (20 atoms, 252 k-points, bands at 125 k-points, spin-polarised): 81 s on 16 vCPUs (Intel Xeon).", "BoltzTraP2, band interpolation and Boltzmann transport for one spin (20 atoms, 9 bands, 170 irreducible k-points): 2 s on 16 vCPUs (AMD EPYC).", "r²SCAN single point, 11 runs (spin-polarised): from 61 s to 12 min (both of those: 40 atoms, 64 k-points) on 16 vCPUs, summing to 32 min.", "Together these used 9.0 vCPU-hours."]}}